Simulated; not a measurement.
{"formula": "AlMo4Te4Se4", "space_group": "F-43m", "property": "magnetic ground state among collinear orders", "method": {"name": "r²SCAN", "program": "dft", "known_error": "On insulators without a U in our tests, it told rightly whether a magnet has a net moment or is an antiferromagnet in 124 of 135, missed measured ordered moments by 0.4 μB on average, and gave an order to 9 of 22 that really have none. Its competing phases and elements may have used any of our builds. Put on one zero, their energies agreed within 0.13 meV per atom in nine of ten, but about one magnetic run in fifty ended in another state."}, "notes": ["The moments are spins alone, and a site's is that within a sphere whose radius is about 0.4 of its atom's shortest bond.", "The values with spin–orbit coupling rest on a further run, with no atom moved and the spins started along c. All the others leave it out."], "caution": "Some of these results are doubtful; see the notes after them.", "structure": {"cell": {"a": 10.758}, "sites": [["Al", "4a", 0, 0, 0], ["Mo", "16e", 0.4051, 0.4051, 0.4051], ["Te", "16e", 0.137, 0.137, 0.137], ["Se", "16e", 0.6301, 0.6301, 0.6301]], "relaxed_in": "r²SCAN", "starting_structure": "a calculated one, made by putting other elements into a structure from the Materials Project or the Crystallography Open Database and relaxing it with the learned potential PET-OMat"}, "values": {"magnetic_order": "ferromagnetic", "kind_of_order_is_decided_in_this_method": false, "net_moment_μB_per_formula_unit": 1.0, "magnetisation_T": 0.037, "site_moments_μB": {"Mo": 0.19}, "with_spin_orbit": {"sizes_of_spin_moments_μB": {"Mo": 0.19}, "net_spin_moment_μB_per_formula_unit": 0.99}, "without_it_on_the_same_k_points": {"sizes_of_spin_moments_μB": {"Mo": 0.19}, "net_spin_moment_μB_per_formula_unit": 1.0}, "list_of_orders_from_another_structure_or_filling": [{"order": "parallel spins", "energy_meV_per_magnetic_atom": 0}, {"order": "spins opposed in all of the Mo–Mo pairs at 4.69 Å and half at 4.71 Å", "energy_meV_per_magnetic_atom": 0.1}, {"order": "spins opposed in none of the Mo–Mo pairs at 4.69 Å and all at 4.71 Å", "energy_meV_per_magnetic_atom": 1.0}]}, "ground_state": {"method": "r²SCAN", "program": "dft", "energy_above_hull_meV_per_atom": 6}, "notes_on_the_results": {"notes": ["By their coarse meshes of k-points, the list's energies can be several meV off.", "The runs in the list of orders had another structure, spin state or filling of the orbitals than the ground state, so their energies don't measure the coupling of its spins.", "The magnetic order is undecided, since the lowest states are too close to rank with confidence. One of them has opposed spins and no net moment, and the values are for another.", "This is the lowest state found from 21 collinear starts. The list's distances and energies, per Mo, are from rougher runs with fewer k-points, on one structure close to the final one. With the two compared states relaxed and with the full k-points, the best other state lies within 0.1 meV per Mo of it. In the rougher runs, an opposed order at +0.1 meV per Mo has a gap in r²SCAN that is 0.06 eV wider than parallel spins'.", "Parallel spins gain 35 meV per Mo on leaving the crystal's symmetry, under which the electrons share a degenerate level's orbitals equally. That comes from filling some of those orbitals rather than others, together with the distortion, and mostly from the filling if the atoms hardly move.", "A distortion to a lower symmetry strains the crystal by up to 0.9% and shifts atoms by up to 0.05 Å, which is averaged out in the structure that is given. Before that averaging, half of Mo has 3 Se (2 at 2.48 and 1 at 2.50 Å) and half has 3 Se (2 at 2.47 and 1 at 2.48 Å).", "In r²SCAN, a gap as narrow as this crystal's is often half the real one, or less."]}}